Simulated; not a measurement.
{"formula": "Ca2Pd3Al", "space_group": "R-3m", "property": "surface energy and work function", "of": {"face": "(1 0 -1 1)", "terminations": ["Pd, with Ca at 0.58 Å beneath it as cut", "Ca, with Pd2Al at 1.69 Å beneath it as cut"]}, "method": {"name": "r²SCAN on a slab", "program": "dft", "known_error": "In our r²SCAN tests, work functions were 0.2 eV too low on average and up to 0.7 (37 faces of 16 crystals), and five elements' mean surface energies within 21% of measurement; compounds' are untested."}, "notes": ["The surface stress is rough: in our test on one face of a metal, it went from 0.8 to 1.9 N/m with the mesh and the thickness.", "The cut breaks 28.2 Ca–Pd (2.99 to 3.24 Å), 12.1 Ca–Ca (3.13 to 3.40 Å), 8.1 Ca–Al (3.31 Å), 8.1 Pd–Pd (2.83 Å) and 4.0 Pd–Al (2.61 Å) bonds per nm², for the two new faces together.", "The slab's two sides differ, so its energy and stress are their means, and any pair of numbers is in the order of the terminations.", "The slab is bare and stoichiometric. A learned potential (PET-OMat) chose its cut and starting positions, from which r²SCAN relaxed it, with its middle held. A reconstruction may have been missed, and no other thickness was tried."], "structure": {"cell": {"a": 5.668, "c": 12.194}, "sites": [["Ca", "6c", 0, 0, 0.3718], ["Pd", "9d", 0.5, 0, 0.5], ["Al", "3a", 0, 0, 0]], "relaxed_in": "r²SCAN", "starting_structure": "a calculated one from the Alexandria database", "slab": {"atoms": 18, "thickness_A": 13.7, "surface_cell": {"a": 5.22, "b": 5.22, "gamma": 114.2}}}, "values": {"mean_surface_energy_J_per_m2": 1.09, "work_function_eV": [3.19, 2.14], "mean_tensile_surface_stress_averaged_over_directions_N_per_m": 1.8, "outer_atoms_move_out_from_slab_middle_A": [{"Pd": -0.21}, {"Ca": -0.09}]}, "ground_state": {"method": "r²SCAN", "program": "dft", "energy_above_hull_meV_per_atom": 0, "magnetic_order": "none"}, "notes_on_the_results": {"notes": ["Another cut of this face gives 1.07 J/m²."]}, "run_times": {"this_property": ["The learned potential PET-OMat, first guess at the structure, which DFT may not use (6 atoms): 20 s on 4 vCPUs (Intel Xeon).", "The learned potential PET-OMat, screening and relaxations of candidate slabs, 3 runs (at most 112 atoms): from 27 s (1 face) to 3.0 min (12 faces) on 16 vCPUs, summing to 4.0 min.", "r²SCAN relaxation in a fixed cell, 6 runs (cell with vacuum): from 16 s (18 atoms, 49 k-points, 4 steps) to 2.2 min (48 atoms, 28 k-points, 4 steps) on 16 vCPUs, summing to 6.1 min.", "r²SCAN single point, 9 runs: from 10 s (24 atoms, 100 k-points, cell with vacuum) to 2.4 min (36 atoms, 66 k-points, cell with vacuum) on 16 vCPUs, summing to 8.8 min.", "r²SCAN single point, 3 runs (6 atoms): from 73 s (1,815 k-points) to 2.6 min (1,870 k-points) on 4 vCPUs (Intel Xeon), summing to 5.0 min.", "Together these used 5.4 vCPU-hours.", "These runs were for 6 cuts of its faces together."]}}